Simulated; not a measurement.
{"formula": "(O2)PdF5", "space_group": "P1", "property": "surface energy and work function", "of": {"face": "(0 1 1)", "terminations": ["F, with F at 0.30 Å and O2PdF at 1.44 Å beneath it as cut", "F, with F at 0.32 Å and O2PdF at 1.43 Å beneath it as cut"]}, "method": {"name": "r²SCAN+rVV10 on a slab", "program": "dft", "known_error": "In our r²SCAN tests on four faces of Fe and Ni, work functions were 0.25 to 1.0 eV too low, and Fe's mean surface energy matched measurement; other magnets' are untested."}, "notes": ["The slab was started in the crystal's magnetic order, and no other was tried at the face.", "The surface stress is rough: in our test on one face of a metal, it went from 0.8 to 1.9 N/m with the mesh and the thickness.", "Layers, chains or molecules can stay where the learned potential left them, with forces under the limit, so the outer atoms' moves are unsure.", "The moments are sizes, for each element's outermost atoms, however deep those lie. Each is within a sphere whose radius is about 0.4 of its atom's shortest bond, so a change in that bond at the face changes the value by that alone.", "The cut breaks no bond between nearest neighbours.", "The slab's two sides differ, so its energy and stress are their means, and any pair of numbers is in the order of the terminations.", "The slab is bare and stoichiometric. A learned potential (PET-OMat) chose its cut and starting positions, from which r²SCAN+rVV10 relaxed it, with its middle held. A reconstruction may have been missed, and no other thickness was tried.", "The remaining notes are on the crystal's structure and ground state.", "r²SCAN+rVV10 can give a metal moments that are too large, or that the real one lacks, and can choose the wrong order."], "caution": "Some of these results are doubtful; see the notes after them.", "structure": {"cell": {"a": 3.874, "b": 4.838, "c": 6.399, "alpha": 69.34, "beta": 72.41, "gamma": 66.64}, "sites": [["Pd", "1a", 0, 0, 0], ["O", "1a", 0.2206, 0.5025, 0.4955], ["O", "1a", 0.5139, 0.5071, 0.4951], ["F", "1a", 0.1412, 0.5672, 0.1495], ["F", "1a", 0.1803, 0.9358, 0.7062], ["F", "1a", 0.495, -0.027, 0.0373], ["F", "1a", 0.8214, 0.0658, 0.2938], ["F", "1a", 0.8602, 0.4312, 0.8488]], "relaxed_in": "r²SCAN+rVV10", "starting_structure": "a calculated one from the Alexandria database", "slab": {"atoms": 24, "thickness_A": 12.0, "surface_cell": {"a": 3.87, "b": 6.52, "gamma": 90.1}}}, "values": {"mean_surface_energy_J_per_m2": 0.17, "work_function_eV": [9.26, 9.27], "mean_tensile_surface_stress_averaged_over_directions_N_per_m": -0.1, "outer_atoms_move_out_from_slab_middle_A": [{"F": -0.05}, {"F": -0.06}], "moment_within_spheres_of_topmost_atoms_μB": [{"O": 0.35}, {"O": 0.35}], "their_moment_within_spheres_in_the_crystal_μB": [{"O": 0.33}, {"O": 0.33}]}, "ground_state": {"method": "r²SCAN+rVV10", "program": "dft", "energy_above_hull_meV_per_atom": 0, "magnetic_order": "ferromagnetic", "kind_of_order_is_decided_in_this_method": false}, "notes_on_the_results": {"notes": ["The work function lies outside the usual range, so it may be wrong.", "The remaining notes are on the crystal's structure and ground state.", "The magnetic order is undecided, since the lowest states are too close to rank with confidence.", "The crystal's O₂ or O₃ groups have unpaired electrons, which r²SCAN+rVV10 spreads into a band. The superoxides of K, Rb and Cs are really insulators (Kováčik et al., 2012, arXiv:1206.1423), and this crystal may well be one too."]}, "run_times": {"this_property": ["The learned potential PET-OMat, first guess at the structure, which DFT may not use (8 atoms): 12 s on 4 vCPUs (AMD EPYC).", "The learned potential PET-OMat, screening and relaxations of candidate slabs, 4 runs (at most 96 atoms): from 1.9 min (1 face) to 6.8 min (13 faces) on 16 vCPUs (AMD EPYC), summing to 15 min.", "r²SCAN+rVV10 relaxation in a fixed cell, 5 runs (spin-polarised, cell with vacuum): from 48 s (24 atoms, 60 k-points, 7 steps) to 13 min (32 atoms, 50 k-points, 16 steps) on 16 vCPUs, summing to 32 min.", "r²SCAN+rVV10 single point, 8 runs (spin-polarised): from 46 s (8 atoms, 2,310 k-points) to 11 min (48 atoms, 70 k-points, cell with vacuum) on 16 vCPUs, summing to 31 min.", "Together these used 21 vCPU-hours.", "These runs were for 5 cuts of its faces together."]}}